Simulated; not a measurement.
{"material": "amorphous Al₀.₅La₀.₅O₁.₂₉N₀.₁₄ on GaN", "family": "amorphous insulators on GaN and silicon carbide", "design": {"channel": "GaN", "host": "Al", "guest": "La", "share": 0.5, "nitrogen": 0.1}, "what": "one cell of amorphous Al₀.₅La₀.₅O₁.₂₉N₀.₁₄", "formula": "Al22La22N6O57", "method": "Quenched from the melt with the learned potential PET-MAD, which also gave the vibrations, and relaxed with its cell in r²SCAN (our DFT code). The gap with vibrations is from one snapshot, so its difference from the gap at rest is noisy. A gap is at Γ. It passes over one filled level for every 20 anions, and up to as many empty ones that are spread over fewer than ten atoms. The optical permittivity is from r²SCAN in VASP.", "check_against_measurements": {"summary": "Barriers for holes were compared with 18 photoemission values from three groups, mostly of simple oxides on GaN. A change of insulator within one group's values was 0.63 eV off, against 1.03 eV for predicting no change, but among the metal oxides alone it was hardly better than predicting no change. Barriers for electrons failed the same check (1.6 eV off, no better than no change), and oxynitrides, the interface's own dipole and the other properties are unchecked.", "properties": {"barrier for holes": {"bar": "missed, with an error in a change of 0.63 eV, where 0.5 was allowed and predicting no change gives 1.03", "least_change_taken_as_resolved": "0.65 eV"}}, "failed": {"barrier for electrons": "an error in a change of 1.63 eV, against a bar of 0.50 and 1.60 for predicting no change"}}, "known_limit": "Against 12 measured cases on GaN and SiC, ten of this method's conduction edges were within about 0.8 eV, as often high as low. MgO's was about 3 eV too low, and that of an oxide of Al and Ti 1.5 eV too high. So a change in the barrier for electrons between insulators was no better than predicting none.", "caveats": ["By our own rule, a cell is partly crystallised if its cations' strongest Bragg peak is over half a perfect crystal's. Glassy ones have 0.15 to 0.4 of it, and some lie between.", "The hybrid's gaps of these glasses can miss those of real films by about 2 eV either way. Silica's is 9.9 eV against a measured 8.9 (Afanas'ev and Stesmans, 2000), and MgO's barriers on GaN are 2.3 eV for holes and 0.1 for electrons, against a measured 1.2 and 2.8 (Supardan and colleagues, 2019)."], "quench_ps": 14.7, "partly_crystallised": false, "density_g_cm3": 4.833, "optical_permittivity_zz": 3.703, "gap_ev": {"r2scan": 3.5, "hse06": 4.409, "dielectric_dependent_pbe0": 5.302, "dielectric_dependent_pbe0_with_vibrations": 5.123}, "cations": {"Al": {"anions_around": 4.091, "median_bond_angstrom": 1.785}, "La": {"anions_around": 6.818, "median_bond_angstrom": 2.52}}, "largest_force_left_ev_angstrom": 0.024, "structure_from_learned_potential": {"lattice_angstrom": [[11.64, 0.0, 0.0], [0.0, 11.64, 0.0], [0.0, 0.0, 11.64]], "sites_fractional": [["O", 0.2288, 0.3273, 0.12], ["La", 0.18, 0.1621, 0.251], ["La", 0.3931, 0.8326, 0.8674], ["O", 0.877, 0.3597, 0.7728], ["Al", 0.2637, 0.9361, 0.625], ["Al", 0.9667, 0.4363, 0.6789], ["Al", 0.409, 0.0485, 0.0322], ["Al", 0.0786, 0.7574, 0.5289], ["Al", 0.8655, 0.6339, 0.5246], ["Al", 0.7173, 0.4788, 0.5875], ["O", 0.1275, 0.1996, 0.4309], ["O", 0.5657, 0.798, 0.9795], ["O", 0.0364, 0.5282, 0.7742], ["O", 0.9025, 0.1985, 0.547], ["O", 0.9147, 0.8845, 0.8349], ["O", 0.313, 0.6154, 0.0457], ["O", 0.5046, 0.081, 0.1405], ["Al", 0.8512, 0.019, 0.8779], ["O", 0.7316, 0.0441, 0.9846], ["O", 0.6498, 0.5019, 0.2652], ["O", 0.4748, 0.3592, 0.3139], ["O", 0.2939, 0.6262, 0.7932], ["O", 0.2698, 0.2485, 0.6325], ["Al", 0.731, 0.5616, 0.1539], ["O", 0.5059, 0.5864, 0.8899], ["O", 0.9261, 0.1299, 0.8078], ["O", 0.3593, 0.9088, 0.0619], ["O", 0.3051, 0.147, 0.982], ["O", 0.2666, 0.9854, 0.4814], ["N", 0.6685, 0.3673, 0.4847], ["O", 0.9438, 0.026, 0.0165], ["O", 0.0965, 0.6053, 0.2307], ["La", 0.0598, 0.4175, 0.1327], ["La", 0.1788, 0.7781, 0.1218], ["La", 0.4393, 0.51, 0.181], ["La", 0.4922, 0.6155, 0.6484], ["O", 0.8833, 0.5428, 0.1551], ["N", 0.7095, 0.636, 0.5673], ["O", 0.6544, 0.2435, 0.2461], ["La", 0.0851, 0.1579, 0.6215], ["O", 0.4843, 0.0158, 0.9018], ["Al", 0.961, 0.2672, 0.8607], ["La", 0.8543, 0.8123, 0.0327], ["O", 0.7821, 0.8482, 0.4845], ["O", 0.6918, 0.4969, 0.0236], ["O", 0.5702, 0.764, 0.7562], ["O", 0.7239, 0.0088, 0.771], ["La", 0.2225, 0.422, 0.7301], ["Al", 0.9868, 0.9159, 0.2875], ["O", 0.5936, 0.1974, 0.8234], ["La", 0.1187, 0.0435, 0.9204], ["Al", 0.3565, 0.5565, 0.9139], ["Al", 0.1947, 0.913, 0.3703], ["O", 0.124, 0.6255, 0.4799], ["O", 0.4682, 0.7198, 0.4822], ["La", 0.5426, 0.8637, 0.1571], ["La", 0.0779, 0.7298, 0.8017], ["O", 0.4081, 0.4364, 0.5748], ["Al", 0.1665, 0.5586, 0.3567], ["O", 0.6829, 0.0677, 0.4978], ["O", 0.0563, 0.8662, 0.4248], ["La", 0.9589, 0.3306, 0.4202], ["La", 0.8327, 0.1556, 0.141], ["O", 0.7628, 0.6833, 0.8713], ["N", 0.3538, 0.3966, 0.8937], ["O", 0.9831, 0.2546, 0.2273], ["La", 0.8707, 0.5227, 0.9234], ["Al", 0.7494, 0.9702, 0.4038], ["O", 0.179, 0.8124, 0.6295], ["O", 0.3896, 0.1591, 0.3239], ["Al", 0.3301, 0.2977, 0.0137], ["O", 0.203, 0.0276, 0.7341], ["N", 0.1308, 0.9744, 0.2391], ["O", 0.9252, 0.3146, 0.9996], ["Al", 0.9493, 0.6534, 0.2452], ["Al", 0.6276, 0.367, 0.3355], ["La", 0.3072, 0.3266, 0.4415], ["Al", 0.6142, 0.6929, 0.8865], ["Al", 0.6267, 0.0614, 0.8776], ["Al", 0.4989, 0.218, 0.2168], ["O", 0.0706, 0.3672, 0.5982], ["O", 0.7159, 0.7128, 0.1658], ["O", 0.9535, 0.7232, 0.6117], ["La", 0.4851, 0.0352, 0.4627], ["Al", 0.3796, 0.6989, 0.3649], ["O", 0.9941, 0.6719, 0.9731], ["O", 0.4085, 0.959, 0.6643], ["La", 0.5769, 0.3845, 0.8976], ["O", 0.276, 0.797, 0.3218], ["N", 0.6165, 0.4324, 0.7024], ["O", 0.1346, 0.4121, 0.3419], ["O", 0.1822, 0.854, 0.9231], ["Al", 0.5392, 0.3547, 0.584], ["La", 0.6614, 0.7102, 0.3802], ["O", 0.8602, 0.0054, 0.3013], ["O", 0.875, 0.4849, 0.5712], ["O", 0.879, 0.6316, 0.3764], ["La", 0.3921, 0.1494, 0.7491], ["O", 0.4816, 0.6956, 0.2517], ["O", 0.618, 0.9204, 0.3367], ["La", 0.7624, 0.8198, 0.6846], ["La", 0.7351, 0.1885, 0.6429], ["O", 0.3181, 0.5595, 0.3441], ["O", 0.4637, 0.3059, 0.0897], ["O", 0.5028, 0.2057, 0.5858], ["O", 0.1089, 0.2628, 0.8302], ["N", 0.9683, 0.7964, 0.1906]]}, "structure_after_r2scan": {"lattice_angstrom": [[11.433, -0.053, 0.33], [-0.053, 11.885, -0.16], [0.33, -0.16, 11.76]], "sites_fractional": [["O", 0.2193, 0.3141, 0.1193], ["La", 0.1813, 0.1551, 0.2504], ["La", 0.3978, 0.8237, 0.8782], ["O", 0.8843, 0.3606, 0.7818], ["Al", 0.2636, 0.938, 0.6182], ["Al", 0.9704, 0.437, 0.6797], ["Al", 0.4112, 0.0472, 0.0294], ["Al", 0.0762, 0.7615, 0.5245], ["Al", 0.8712, 0.6272, 0.5227], ["Al", 0.7182, 0.4764, 0.5828], ["O", 0.1281, 0.2056, 0.4301], ["O", 0.5745, 0.7941, 0.9887], ["O", 0.0375, 0.5342, 0.7703], ["O", 0.905, 0.2001, 0.5608], ["O", 0.9151, 0.8836, 0.833], ["O", 0.3248, 0.6302, 0.0458], ["O", 0.499, 0.0848, 0.1385], ["Al", 0.854, 0.0172, 0.8763], ["O", 0.7309, 0.0506, 0.9807], ["O", 0.6498, 0.5035, 0.2658], ["O", 0.4706, 0.3659, 0.3111], ["O", 0.303, 0.6239, 0.7982], ["O", 0.2749, 0.2454, 0.6348], ["Al", 0.7298, 0.5649, 0.1536], ["O", 0.5144, 0.5849, 0.8862], ["O", 0.9405, 0.1274, 0.8185], ["O", 0.3569, 0.9116, 0.063], ["O", 0.3107, 0.1453, 0.978], ["O", 0.2568, 0.9923, 0.4801], ["N", 0.6706, 0.3699, 0.4765], ["O", 0.9424, 0.0166, 0.019], ["O", 0.0964, 0.6019, 0.223], ["La", 0.0496, 0.4047, 0.1391], ["La", 0.1765, 0.7778, 0.1172], ["La", 0.4451, 0.5102, 0.1785], ["La", 0.495, 0.6118, 0.6525], ["O", 0.8838, 0.5454, 0.148], ["N", 0.7101, 0.6311, 0.568], ["O", 0.6504, 0.2462, 0.2418], ["La", 0.0905, 0.1603, 0.6229], ["O", 0.4867, 0.0084, 0.8967], ["Al", 0.9622, 0.2676, 0.8664], ["La", 0.8543, 0.8143, 0.0377], ["O", 0.7703, 0.8526, 0.4852], ["O", 0.6853, 0.5034, 0.0261], ["O", 0.5755, 0.7629, 0.7641], ["O", 0.7317, 0.0132, 0.7676], ["La", 0.2274, 0.4164, 0.7403], ["Al", 0.987, 0.913, 0.2894], ["O", 0.5914, 0.1963, 0.8269], ["La", 0.1193, 0.0417, 0.9196], ["Al", 0.3619, 0.558, 0.917], ["Al", 0.1958, 0.9133, 0.3691], ["O", 0.1106, 0.6298, 0.4707], ["O", 0.4623, 0.704, 0.4874], ["La", 0.526, 0.8568, 0.1664], ["La", 0.0777, 0.7339, 0.7962], ["O", 0.4058, 0.4353, 0.5784], ["Al", 0.1569, 0.5592, 0.3489], ["O", 0.6802, 0.0729, 0.4897], ["O", 0.0526, 0.8656, 0.4243], ["La", 0.9551, 0.3227, 0.4267], ["La", 0.8251, 0.1509, 0.1435], ["O", 0.7723, 0.6784, 0.8695], ["N", 0.3568, 0.401, 0.9039], ["O", 0.9753, 0.2475, 0.2335], ["La", 0.8786, 0.5274, 0.9273], ["Al", 0.7426, 0.9674, 0.4015], ["O", 0.1803, 0.8133, 0.62], ["O", 0.3829, 0.171, 0.3237], ["Al", 0.3309, 0.2952, 0.0144], ["O", 0.1999, 0.0263, 0.7309], ["N", 0.1353, 0.9691, 0.2405], ["O", 0.9184, 0.308, 0.0072], ["Al", 0.9483, 0.6526, 0.2404], ["Al", 0.6255, 0.3712, 0.3319], ["La", 0.2953, 0.3394, 0.4418], ["Al", 0.6217, 0.6919, 0.8888], ["Al", 0.6289, 0.0643, 0.8763], ["Al", 0.4945, 0.2229, 0.2128], ["O", 0.0812, 0.3687, 0.5997], ["O", 0.7187, 0.7124, 0.1708], ["O", 0.9477, 0.7257, 0.6095], ["La", 0.4799, 0.0508, 0.4556], ["Al", 0.3768, 0.6939, 0.3704], ["O", 0.9988, 0.6808, 0.9712], ["O", 0.4113, 0.9696, 0.6436], ["La", 0.5822, 0.3876, 0.8927], ["O", 0.2882, 0.8018, 0.326], ["N", 0.617, 0.4242, 0.6979], ["O", 0.1228, 0.4155, 0.3407], ["O", 0.1863, 0.8546, 0.9176], ["Al", 0.5376, 0.3546, 0.5808], ["La", 0.6619, 0.7087, 0.3852], ["O", 0.859, 0.0007, 0.3001], ["O", 0.8796, 0.483, 0.5742], ["O", 0.8784, 0.6288, 0.3743], ["La", 0.3914, 0.1434, 0.7486], ["O", 0.4863, 0.6887, 0.2574], ["O", 0.6114, 0.9201, 0.335], ["La", 0.7641, 0.8212, 0.6821], ["La", 0.7243, 0.1862, 0.6407], ["O", 0.3113, 0.5598, 0.341], ["O", 0.4621, 0.3062, 0.0895], ["O", 0.5087, 0.2082, 0.5891], ["O", 0.1143, 0.2719, 0.8363], ["N", 0.9693, 0.7944, 0.1921]]}, "run_times": ["r²SCAN and HSE06 on the channel's crystal in our DFT code (4 atoms): 11 s on 16 vCPUs (Intel Xeon).", "melt, quench and vibrations of the glass with PET-MAD, 6 runs (107 atoms): 2,384 to 3,358 s each on 4 vCPUs (AMD EPYC).", "r²SCAN relaxation of the glass in our DFT code, 6 runs (107 atoms): 308 to 1,019 s each on 16 vCPUs (AMD EPYC, Intel Xeon).", "levels of the glass in our DFT code, once with HSE06 and twice with dielectric-dependent PBE0, 6 runs (107 atoms): 234 to 487 s each on 16 vCPUs (AMD EPYC, Intel Xeon).", "melt and quench of the insulator on the channel with PET-MAD, 10 runs (288 atoms): 807 to 1,651 s each on 16 vCPUs (AMD EPYC, Intel Xeon).", "r²SCAN relaxation of the stack in our DFT code, 10 runs (378 atoms): 453 to 1,351 s each on 16 vCPUs (AMD EPYC, Intel Xeon)."]}